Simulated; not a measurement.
{"title": "Ligand's swap with surface hydrogen, on Ge(100)-(2×1), with one H on each dimer atom: AlMe₂(OiPr) monomer swaps Me for the hydrogen of Ge–H", "sort": "ligand's swap with surface hydrogen", "process": "Steps of this sort occur in area-selective deposition. These molecules and this surface are one of many combinations that were calculated for comparison, and need not be a working process.", "equation": "Ge–H* + AlMe₂(OiPr) → Ge–Me* + AlHMe(OiPr)", "notation": "A star marks what is bound to the surface. Me is methyl and OiPr is isopropoxo. AlMe₂(OiPr) arrives as a monomer. Such compounds can form dimers or chains, and the energies leave out what it takes to part those.", "surface": "Ge(100)-(2×1), with one H on each dimer atom", "molecules": ["AlMe₂(OiPr), isopropoxodimethylaluminium (DMAI)"], "series": [{"series": "on several surfaces: AlMe₂(OiPr) monomer swaps Me for the hydrogen of X–H", "what_changes": "the surface", "here": "Ge(100)-(2×1), with one H on each dimer atom"}, {"series": "on Ge(100)-(2×1), with one H on each dimer atom: a precursor of Al swaps Me for the hydrogen of Ge–H", "what_changes": "the rest of the precursor", "here": "AlMe₂(OiPr) monomer"}], "method": {"slab": "The slab was cut from the bulk crystal, with 7 atomic layers and an H-capped back. The lowest 2 layers and their H are held. The cell has r²SCAN+rVV10's own lattice constants. For this record DFT relaxed all but the 32 held atoms of the slab's 80 (Ge₅₆H₂₄), in a periodic cell of 11.31 by 11.31 Å at 90° (1.28 nm²) that is 30 Å high.", "dft": "Plane-wave PAW DFT in our DFT code, with a cutoff of 540 eV (around which the plane waves fade out), a 2×2 mesh of k-points shifted from Γ by 0.5 and 0.5 of a step, Gaussian smearing of 0.01 eV and a dipole correction. Each gas is one molecule in a box, at the same cutoff. Structures were converged on r²SCAN+rVV10's own forces, to 0.03 eV/Å unless a doubt says otherwise, by our optimiser, in which a learned potential only chooses the next point. Each energy is then a single point with a search for lower electronic states, magnetic ones included. The values in HSE06-D3(BJ), rev-vdW-DF2, RPBE and ωB97M-V are such single points on r²SCAN+rVV10's structures, and not those methods' own minima or saddles. RPBE has no dispersion term, so can put a state that dispersion binds, as it does a large adsorbed molecule, far too high.", "search": "Paths were searched with the potential PET-MAD (PET-MAD-S 1.6, learned from r²SCAN without spin), with D3(BJ) added. From 2 choices of reacting atoms it relaxed 314 poses with the bonds half made, tried to climb from 39 of them to saddles, and drove the bonds from 20 other starts, and found 18 paths, repeats included. A second learned potential made 171 further searches for saddles and relaxed 200 poses of the adsorbed gas. 6 of the lowest paths were then tried in DFT. The record gives one that runs downhill from the gas if there is one, and otherwise the lowest, preferring those without side reactions. Each saddle has a negative curvature in DFT, and was followed down on both sides. A lower path, or another reaction altogether, may exist. Any barrier between the gas and the path's start wasn't searched for in DFT.", "zero_point_terms": "They are harmonic, from the vibrations of 16 atoms at and around the reacting bonds, with all the others held. Each is for r²SCAN+rVV10's own states, and needn't suit a method whose value is between others. None is given for a value whose free molecule isn't wholly among those atoms.", "warnings": "The optimiser's points go through the program's interface for dynamics, which can warn of a trajectory's energy whenever the search jumps to an unrelated structure. A real change of electronic state at a given structure shows against its single point, and is then listed as a doubt."}, "known_errors": ["This sort of step hasn't been checked against measurements. Where 17 of our saddles' energies from the gas were set against experiments, mostly for small molecules on silicon and metals, r²SCAN+rVV10 was off by 0.38 eV on average (70% of their mean size), and too low in 16. On the same structures the error was 0.30 eV (55%) in rev-vdW-DF2, 0.28 eV (51%) in RPBE.", "In 97 random steps of this kind, searched with one potential, a second search with twice the tries found a path more than 0.1 eV lower, or one with no barrier, in 16, where barriers averaged 0.9 eV. Three slower ones hadn't ended, and neither search can find a mechanism that wasn't among its routes.", "On our structures, mostly of non-metals, VASP's single points repeated 133 of r²SCAN+rVV10's barriers to 0.008 eV on average (1% of their mean size), and 159 reaction energies to 0.012 eV (1%). A finer k-mesh moved such values by under 0.01 eV on average (under 1%), and by 0.17 eV at most.", "Energies are electronic ones, extrapolated to no smearing, with no zero-point, thermal or entropy terms and no spin–orbit coupling. They hold for this slab and coverage, and the slab's size wasn't varied for this case."], "reacting_bonds": {"site_and_mechanism": "at a GeH bonded to three Ge", "bonds_to_form": ["Ge50–C86", "Al81–H74"], "bonds_to_break": ["Ge50–H74"], "bonds_free_to_break_or_stay": ["Al81–C86"]}, "outcome": "One saddle was found on the path.", "values": [{"quantity": "barrier", "definition": "The energy of the saddle less that of the adsorbed complex. The path itself starts 0.04 eV above the latter, and no barrier between those two was calculated.", "eV": {"r²SCAN+rVV10": 1.11, "HSE06-D3(BJ)": 1.13, "rev-vdW-DF2": 1.06, "RPBE": 1.28, "ωB97M-V": 1.35}, "agreement": "The slab's 4 methods with dispersion span 0.29 eV, or 26% of r²SCAN+rVV10's value.", "zero_point_term_to_add_eV": {"r²SCAN+rVV10": 0.01}}, {"quantity": "saddle's energy from the gas", "definition": "The energy of the saddle less that of the reactants apart. It's negative where the saddle lies below the gas's level.", "eV": {"r²SCAN+rVV10": 0.5, "HSE06-D3(BJ)": 0.38, "rev-vdW-DF2": 0.52, "RPBE": 1.66, "ωB97M-V": 0.67}, "agreement": "The slab's 4 methods with dispersion agree on the sign, and span 0.29 eV, or 58% of r²SCAN+rVV10's value. RPBE, without dispersion, has the same sign as r²SCAN+rVV10."}, {"quantity": "reverse barrier", "definition": "The energy of the saddle less that of the path's end.", "eV": {"r²SCAN+rVV10": 0.89, "HSE06-D3(BJ)": 0.97, "rev-vdW-DF2": 0.84, "RPBE": 0.86, "ωB97M-V": 1.15}, "agreement": "The slab's 4 methods with dispersion span 0.31 eV, or 35% of r²SCAN+rVV10's value.", "zero_point_term_to_add_eV": {"r²SCAN+rVV10": -0.02}}, {"quantity": "largest rise", "definition": "Each method's own largest rise from one state to a later one, between the reactants and the products, among the states that it calculated. In r²SCAN+rVV10 it's from the adsorbed complex to the saddle.", "eV": {"r²SCAN+rVV10": 1.11, "HSE06-D3(BJ)": 1.13, "rev-vdW-DF2": 1.06, "RPBE": 1.66, "ωB97M-V": 1.35}, "agreement": "The slab's 4 methods with dispersion span 0.29 eV, or 26% of r²SCAN+rVV10's value.", "zero_point_term_to_add_eV": {"r²SCAN+rVV10": 0.01}}, {"quantity": "adsorption energy", "definition": "The energy of the adsorbed complex less that of the reactants apart. It's negative where the gas binds, before it reacts. Only places near the reacting sites were searched.", "eV": {"r²SCAN+rVV10": -0.62, "HSE06-D3(BJ)": -0.76, "rev-vdW-DF2": -0.54, "RPBE": 0.38, "ωB97M-V": -0.68}, "agreement": "The slab's 4 methods with dispersion agree on the sign, and span 0.22 eV, or 35% of r²SCAN+rVV10's value. RPBE, without dispersion, has the opposite sign to r²SCAN+rVV10."}, {"quantity": "reaction energy", "definition": "The energy of the products apart less that of the reactants apart. It's negative where the step releases energy. The surface after was relaxed from this path's end, and may not be in its lowest form.", "eV": {"r²SCAN+rVV10": 0.14, "HSE06-D3(BJ)": 0.09, "rev-vdW-DF2": 0.09, "RPBE": 0.19, "ωB97M-V": 0.12}, "agreement": "The slab's 4 methods with dispersion agree on the sign, and span 0.05 eV, or 36% of r²SCAN+rVV10's value. RPBE, without dispersion, has the same sign as r²SCAN+rVV10."}, {"quantity": "reaction energy before anything leaves", "definition": "The energy of the path's end less that of the reactants apart.", "eV": {"r²SCAN+rVV10": -0.39, "HSE06-D3(BJ)": -0.59, "rev-vdW-DF2": -0.32, "RPBE": 0.8, "ωB97M-V": -0.48}, "agreement": "The slab's 4 methods with dispersion agree on the sign, and span 0.27 eV, or 69% of r²SCAN+rVV10's value. RPBE, without dispersion, has the opposite sign to r²SCAN+rVV10."}, {"quantity": "desorption energy of what leaves", "definition": "The energy of the products apart less that of the path's end. It includes the surface's relaxation afterwards, and no barrier to it was searched for.", "eV": {"r²SCAN+rVV10": 0.53, "HSE06-D3(BJ)": 0.69, "rev-vdW-DF2": 0.41, "RPBE": -0.62, "ωB97M-V": 0.6}, "agreement": "The slab's 4 methods with dispersion agree on the sign, and span 0.28 eV, or 53% of r²SCAN+rVV10's value. RPBE, without dispersion, has the opposite sign to r²SCAN+rVV10."}], "rate_constants": {"about": "log₁₀ of rates in s⁻¹ over one saddle at one site, by harmonic transition-state theory. Each takes its method's energies, and r²SCAN+rVV10's quantum vibrations of the atoms that the zero-point terms cover, with those under 50 cm⁻¹ raised to that. The spread is that of the methods with dispersion. It isn't the whole error, since tunnelling, other paths, anharmonic motion and the other atoms' entropy are left out. None is given where a barrier is too low for the theory, or from a molecule that the method binds by under 3kT. They haven't been checked against measurements, and aren't rates of growth or etching.", "tables": [{"of": "From the adsorbed complex over the saddle. The molecule can desorb instead, so this doesn't rank gases by how readily they react.", "rates": [{"celsius": 100, "log10_per_second": {"r²SCAN+rVV10": -3.2, "HSE06-D3(BJ)": -3.5, "rev-vdW-DF2": -2.5, "RPBE": null, "ωB97M-V": -6.4}, "spread_in_decades": 3.9}, {"celsius": 200, "log10_per_second": {"r²SCAN+rVV10": -0.1, "HSE06-D3(BJ)": -0.3, "rev-vdW-DF2": 0.5, "RPBE": null, "ωB97M-V": -2.5}, "spread_in_decades": 3.0}, {"celsius": 300, "log10_per_second": {"r²SCAN+rVV10": 2.0, "HSE06-D3(BJ)": 1.8, "rev-vdW-DF2": 2.5, "RPBE": null, "ωB97M-V": 0.0}, "spread_in_decades": 2.5}, {"celsius": 400, "log10_per_second": {"r²SCAN+rVV10": 3.5, "HSE06-D3(BJ)": 3.3, "rev-vdW-DF2": 3.9, "RPBE": null, "ωB97M-V": 1.7}, "spread_in_decades": 2.2}]}, {"of": "Backwards from the path's end over the saddle. The molecule can desorb instead, so this doesn't rank gases by how readily they react.", "rates": [{"celsius": 100, "log10_per_second": {"r²SCAN+rVV10": 0.4, "HSE06-D3(BJ)": -0.7, "rev-vdW-DF2": 1.0, "RPBE": null, "ωB97M-V": -3.1}, "spread_in_decades": 4.1}, {"celsius": 200, "log10_per_second": {"r²SCAN+rVV10": 2.9, "HSE06-D3(BJ)": 2.0, "rev-vdW-DF2": 3.4, "RPBE": null, "ωB97M-V": 0.1}, "spread_in_decades": 3.3}, {"celsius": 300, "log10_per_second": {"r²SCAN+rVV10": 4.5, "HSE06-D3(BJ)": 3.8, "rev-vdW-DF2": 4.9, "RPBE": null, "ωB97M-V": 2.2}, "spread_in_decades": 2.7}, {"celsius": 400, "log10_per_second": {"r²SCAN+rVV10": 5.6, "HSE06-D3(BJ)": 5.0, "rev-vdW-DF2": 6.0, "RPBE": null, "ωB97M-V": 3.7}, "spread_in_decades": 2.3}]}]}, "notes": ["A separate search over sites and conformers found no product of this equation alone that lies more than 0.05 eV below this path's."], "states": {"about": "All of these are r²SCAN+rVV10's, unless a key names another method. An atom's number is its place in the cell, and a bonded neighbour is any atom within about 1.3 times the sum of the covalent radii, which at a saddle can be a mere contact. Energies count from the surface before the step, with any arriving gas far away. An imaginary wavenumber is from DFT's curvature along a direction that the optimiser's model gave, so its size is a lower limit. Stiff vibrations are the harmonic ones above 1300 cm⁻¹, of the atoms around the reacting bonds alone. Bader's charges are left out where their basins were doubtful, and on a slab with covalent bonds between like atoms, where their signs can mislead. Löwdin's are on another scale, and are too positive by the electrons that their orbitals miss, as their mean shows. A slab's gap and edges are those of the whole thin slab at its k-points, surface states and underside included, so they aren't the material's own. Those points omit Γ, so they can overstate even the slab's gap, and serve only to compare states. Where a molecule has no bound empty level, its LUMO is a state of its box. The dipole is the whole cell's, and is positive where its positive end is on top.", "in_order": [{"state": "the surface before the step", "is": "a minimum", "lengths_Å": {"Ge50–H74": 1.54}, "stiff_vibrations_per_cm": [2048, 2055], "bonded_neighbours_Å": {"Ge50": "H74 1.54, Ge42 2.45, Ge47 2.45, Ge53 2.50", "H74": "Ge50 1.54"}, "loewdin_charges_e": {"Ge50": 0.1, "H74": -0.02, "mean of all atoms": 0.03}, "gap_eV": {"r²SCAN+rVV10": 1.39, "HSE06-D3(BJ)": 1.79}, "band_edges_from_the_vacuum_eV": {"r²SCAN+rVV10": {"highest_filled": -4.93, "lowest_empty": -3.54}, "HSE06-D3(BJ)": {"highest_filled": -5.11, "lowest_empty": -3.32}}, "dipole_e_Å": -0.01}, {"state": "the arriving gas", "is": "a molecule of AlC₅H₁₃O", "lengths_Å": {"Al81–C86": 1.95}, "bonded_neighbours_Å": {"Al81": "O93 1.70, C82 1.94, C86 1.95", "C86": "H87 1.09, H89 1.09, H88 1.09, Al81 1.95"}, "loewdin_charges_e": {"Al81": 1.27, "C86": -0.9, "mean of all atoms": 0.03}, "homo_lumo_gap_eV": {"r²SCAN+rVV10": 5.97, "HSE06-D3(BJ)": 6.39}}, {"state": "the adsorbed complex", "is": "a minimum off the path, the lowest that was found with the gas whole, which may lie at another site", "energy_eV": -0.62, "lengths_Å": {"Al81–C86": 1.95, "Al81–H74": 2.03, "Al81–Ge50": 3.47}, "bonded_neighbours_Å": {"Ge50": "H74 1.56, Ge47 2.44, Ge42 2.44, Ge53 2.49", "H74": "Ge50 1.56", "Al81": "O93 1.71, C86 1.95, C82 1.96", "C86": "H88 1.09, H89 1.09, H87 1.10, Al81 1.95"}, "loewdin_charges_e": {"Ge50": 0.14, "H74": -0.08, "Al81": 1.18, "C86": -0.86, "mean of all atoms": 0.03}, "gap_eV": {"r²SCAN+rVV10": 1.39, "HSE06-D3(BJ)": 1.79}, "dipole_e_Å": -0.2}, {"state": "the path's start", "is": "a minimum", "energy_eV": -0.58, "lengths_Å": {"Ge50–C86": 4.28, "Al81–H74": 2.05, "Ge50–H74": 1.57, "Al81–C86": 1.96}}, {"state": "the saddle", "is": "a saddle", "energy_eV": 0.5, "lengths_Å": {"Ge50–C86": 2.48, "Al81–H74": 1.69, "Ge50–H74": 1.82, "Al81–C86": 2.08}, "angles_deg": {"H74–Ge50–C86": 83, "Al81–C86–Ge50": 74, "Ge50–H74–Al81": 103, "C86–Al81–H74": 99}, "imaginary_wavenumber_per_cm": 190, "bonded_neighbours_Å": {"Ge50": "H74 1.82, Ge42 2.45, Ge47 2.47, Ge53 2.64, C86 2.48, Al81 2.76", "H74": "Al81 1.69, Ge50 1.82", "Al81": "H74 1.69, O93 1.70, C82 1.95, C86 2.08, Ge50 2.76", "C86": "H89 1.09, H87 1.09, H88 1.11, Al81 2.08, Ge50 2.48"}, "loewdin_charges_e": {"Ge50": 0.29, "H74": -0.17, "Al81": 1.09, "C86": -0.79, "mean of all atoms": 0.03}, "gap_eV": {"r²SCAN+rVV10": 1.34, "HSE06-D3(BJ)": 1.74}, "dipole_e_Å": -0.05}, {"state": "the path's end", "is": "a minimum", "energy_eV": -0.39, "lengths_Å": {"Ge50–C86": 1.97, "Al81–H74": 1.61, "Ge50–H74": 2.89, "Al81–C86": 3.08}, "bonded_neighbours_Å": {"Ge50": "C86 1.97, Ge47 2.46, Ge42 2.46, Ge53 2.49", "H74": "Al81 1.61", "Al81": "H74 1.61, H75 1.96, O93 1.70, C82 1.95, Ge51 3.09", "C86": "H89 1.09, H88 1.09, H87 1.09, Ge50 1.97"}, "loewdin_charges_e": {"Ge50": 0.3, "H74": -0.26, "Al81": 0.99, "C86": -0.66, "mean of all atoms": 0.03}, "gap_eV": {"r²SCAN+rVV10": 1.39, "HSE06-D3(BJ)": 1.79}, "dipole_e_Å": -0.09, "other_bonds_since_the_reactants": "Ge51–Al81 and H75–Al81 formed"}, {"state": "the surface after the step", "is": "a minimum", "lengths_Å": {"Ge50–C86": 1.97}, "stiff_vibrations_per_cm": [1448, 1449, 2038, 3030, 3124, 3128], "bonded_neighbours_Å": {"Ge50": "C86 1.97, Ge42 2.45, Ge47 2.45, Ge53 2.50", "C86": "H87 1.09, H89 1.09, H88 1.09, Ge50 1.97"}, "loewdin_charges_e": {"Ge50": 0.3, "C86": -0.68, "mean of all atoms": 0.03}, "gap_eV": {"r²SCAN+rVV10": 1.39, "HSE06-D3(BJ)": 1.79}, "band_edges_from_the_vacuum_eV": {"r²SCAN+rVV10": {"highest_filled": -4.78, "lowest_empty": -3.39}, "HSE06-D3(BJ)": {"highest_filled": -4.97, "lowest_empty": -3.18}}, "dipole_e_Å": 0.09}, {"state": "the leaving gas", "is": "a molecule of AlC₄H₁₁O", "lengths_Å": {"Al81–H74": 1.59}, "stiff_vibrations_per_cm": [1444, 1445, 1911, 3016, 3082, 3109], "bonded_neighbours_Å": {"H74": "Al81 1.59", "Al81": "H74 1.59, O93 1.69, C82 1.94"}, "loewdin_charges_e": {"H74": -0.23, "Al81": 1.14, "mean of all atoms": 0.04}, "homo_lumo_gap_eV": {"r²SCAN+rVV10": 5.8, "HSE06-D3(BJ)": 6.5}}]}, "structures": {"about": "Positions in Å of the reacting groups and the atoms that hold them, with the vacuum along +z. The slab is periodic in its plane, so two bonded atoms may be printed a cell apart. The minima and saddles are r²SCAN+rVV10's.", "the path's start": "Ge42 7.14 6.97 13.99; Ge47 9.98 9.84 14.00; Ge50 9.03 7.93 15.20; Ge51 5.13 11.85 15.29; Ge53 10.80 6.17 15.25; H74 8.69 8.27 16.69; H75 5.52 11.50 16.73; Al81 7.40 8.91 18.15; C82 5.63 8.47 17.43; H83 5.62 8.45 16.33; H84 4.91 9.24 17.73; H85 5.25 7.51 17.78; C86 8.32 7.74 19.41; H87 8.13 6.69 19.17; H88 7.95 7.90 20.43; H89 9.40 7.89 19.44; C90 9.86 10.94 19.09; C91 8.71 11.53 18.29; C92 8.02 12.65 19.05; O93 7.76 10.56 17.94; H94 10.62 11.70 19.30; H95 10.34 10.13 18.54; H96 9.49 10.55 20.04; H97 9.12 11.95 17.35; H98 7.18 13.04 18.48; H99 7.64 12.27 20.00; H100 8.71 13.48 19.26", "the saddle": "Ge42 7.12 6.96 13.98; Ge47 10.01 9.84 13.97; Ge50 8.89 8.06 15.27; Ge51 5.14 11.84 15.28; Ge53 10.77 6.21 15.28; H74 7.76 9.39 15.78; H75 5.53 11.48 16.72; Al81 7.36 8.98 17.37; C82 5.53 8.32 17.48; H83 5.15 7.93 16.53; H84 4.87 9.13 17.79; H85 5.43 7.51 18.21; C86 8.72 7.43 17.66; H87 8.50 6.40 17.40; H88 8.31 7.57 18.69; H89 9.79 7.56 17.78; C90 10.00 10.78 19.13; C91 8.76 11.30 18.42; C92 8.18 12.52 19.12; O93 7.77 10.30 18.36; H94 10.77 11.54 19.19; H95 10.41 9.91 18.60; H96 9.73 10.46 20.14; H97 9.04 11.60 17.39; H98 7.29 12.87 18.61; H99 7.90 12.25 20.15; H100 8.91 13.33 19.16", "the path's end": "Ge42 7.19 7.00 14.06; Ge47 9.97 9.79 14.04; Ge50 9.09 7.90 15.34; Ge51 5.06 11.90 15.19; Ge53 10.83 6.13 15.20; H74 7.30 10.13 15.81; H75 5.34 11.57 16.72; Al81 6.53 10.10 17.22; C82 5.32 8.67 17.72; H83 5.07 7.99 16.90; H84 4.38 9.05 18.13; H85 5.78 8.07 18.52; C86 8.92 8.15 17.29; H87 8.01 7.67 17.66; H88 8.91 9.21 17.57; H89 9.77 7.68 17.77; C90 9.24 11.74 19.53; C91 8.10 12.07 18.58; C92 7.33 13.29 19.04; O93 7.22 10.96 18.52; H94 9.95 12.57 19.59; H95 9.78 10.85 19.18; H96 8.85 11.53 20.52; H97 8.52 12.26 17.58; H98 6.52 13.53 18.34; H99 6.89 13.10 20.02; H100 7.98 14.17 19.12"}, "run_times": ["search for the step's paths with the learned potential PET-MAD and D3(BJ) (100 atoms): 5,349 s on 16 vCPUs (AMD EPYC).", "first guesses at the step's saddles with the learned potential PET-MAD and D3(BJ) (100 atoms): 286 s on 16 vCPUs (Intel Xeon).", "searches for saddles and their ends with a learned potential, and not DFT, 3 runs (100 atoms): 27 to 73 s each on one shared H100.", "turning groups about their bonds, with no energies: 2 s on 4 vCPUs (Intel Xeon).", "relaxations with a learned potential, and not DFT, 2 runs (83 to 100 atoms): 19 to 40 s each on one shared H100.", "checks of the proposed structures with the learned potential PET-MAD and D3(BJ), 2 runs (100 atoms): 62 to 130 s each on 8 vCPUs (Intel Xeon).", "r²SCAN+rVV10 relaxation in our DFT code, with the learned potential PET-MAD choosing the steps, 9 runs (80 to 100 atoms): 64 to 318 s each on 16 vCPUs (AMD EPYC, Intel Xeon).", "r²SCAN+rVV10 single point in our DFT code, with a search for lower electronic states, 12 runs (80 to 100 atoms): 121 to 666 s each on 16 vCPUs (AMD EPYC, AMD EPYC 9755, Intel Xeon, Intel Xeon 6975P-C).", "r²SCAN+rVV10 relaxation of a molecule in our DFT code, with the learned potential PET-MAD choosing the steps, 2 runs (17 to 20 atoms): 46 to 56 s each on 8 vCPUs (AMD EPYC).", "r²SCAN+rVV10 single point of a molecule in our DFT code, with a search for lower electronic states, 2 runs (17 to 20 atoms): 35 to 49 s each on 8 vCPUs (AMD EPYC, AMD EPYC 9755).", "r²SCAN+rVV10 search for saddles and their ends in our DFT code, with the learned potential PET-MAD choosing the steps (100 atoms): 4,985 s on 16 vCPUs (Intel Xeon).", "search for the lowest product with the learned potential PET-MAD and D3(BJ) (100 atoms): 234 s on 16 vCPUs (AMD EPYC).", "rev-vdW-DF2 single point of a molecule in our DFT code, with a search for lower electronic states, 2 runs (17 to 20 atoms): 29 to 33 s each on 8 vCPUs (AMD EPYC).", "RPBE single point of a molecule in our DFT code, with a search for lower electronic states, 2 runs (17 to 20 atoms): 18 to 76 s each on 8 vCPUs (AMD EPYC, Intel Xeon).", "HSE06-D3(BJ) single point of a molecule in our DFT code, with a search for lower electronic states (20 atoms): 15 s on one H200.", "ωB97M-V single point of a molecule in our DFT code, with a search for lower electronic states (20 atoms): 18 s on one H200.", "HSE06-D3(BJ) single point of a molecule in our DFT code, with a search for lower electronic states (17 atoms): 104 s on 8 vCPUs (Intel Xeon).", "ωB97M-V single point of a molecule in our DFT code, with a search for lower electronic states (17 atoms): 113 s on 8 vCPUs (AMD EPYC).", "rev-vdW-DF2 single point in our DFT code, with a search for lower electronic states (80 atoms): 102 s on 16 vCPUs (AMD EPYC).", "RPBE single point in our DFT code, with a search for lower electronic states (80 atoms): 86 s on 16 vCPUs (AMD EPYC).", "HSE06-D3(BJ) single point in our DFT code, with a search for lower electronic states (80 atoms): 788 s on 16 vCPUs (AMD EPYC).", "ωB97M-V single point in our DFT code, with a search for lower electronic states (80 atoms): 2,985 s on 16 vCPUs (AMD EPYC).", "rev-vdW-DF2 single points on 4 structures in our DFT code, with a search for lower electronic states (100 atoms): 677 s on 16 vCPUs (Intel Xeon).", "RPBE single points on 4 structures in our DFT code, with a search for lower electronic states (100 atoms): 427 s on 16 vCPUs (AMD EPYC).", "HSE06-D3(BJ) single points on 4 structures in our DFT code, with a search for lower electronic states (100 atoms): 100 s on one H100.", "ωB97M-V single points on 4 structures in our DFT code, with a search for lower electronic states (100 atoms): 284 s on one H100.", "r²SCAN+rVV10 force constants by finite differences in our DFT code, 5 runs (80 to 100 atoms): 696 to 2,215 s each on 16 vCPUs (AMD EPYC, Intel Xeon).", "r²SCAN+rVV10 force constants by finite differences in our DFT code, 2 runs (17 to 20 atoms): 241 to 292 s each on 8 vCPUs (AMD EPYC)."]}